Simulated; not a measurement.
{"material": "amorphous SiO₂/largely crystalline HfO₂ with an oxide layer of 75% Y and 25% Mo", "family": "dipole layers between amorphous silica and largely crystalline hafnia", "design": {"dopant": "Y", "codopant": "Mo", "share": 25}, "added_cations_1e14_per_cm2": {"Mo": 1.81, "Y": 5.44}, "method": "Learned potentials made this structure. NEP89 quenched the two films, and PET-MAD relaxed them, and then, with every mass set to 25 u, melted the middle of the stack at 5000 K, held it at 3200 K for 4.5 ps, cooled it to 1400 K in 9 ps and then to 100 K, and relaxed it. r²SCAN at 500 eV (PAW, Γ point, dipole correction) then relaxed it for up to 12 steps, towards 0.12 eV/Å. Atoms tagged 0 stayed where the potentials put them, and those tagged 2 moved as one body. The undoped stacks' and crystalline oxides' values were calculated beforehand in the DFT code, with the same PAW files. A threshold shift is the vacuum step of a blank, which is the same stack with a layer of HfO₂, less this stack's.", "check_against_measurements": "This method missed its check: for six elements, differences between mean shifts were 0.32 V off, where 0.25 was allowed and predicting no change gives 0.44. That supports a large change's direction, and not its size. The other quantities are unchecked. No measured shift was compared for Mo. Measured with Y alone, in other stacks: −0.14 V for 0.1 nm of its oxide, and −0.22 V for 0.7 nm (Zheng et al., IEEE Transactions on Electron Devices, 2022).", "limits": "There is no silicon channel, gate metal or fixed charge, and the layer was put at the interface by hand. The potentials have no explicit long-range electrostatics. PET-MAD's energies favour large dipoles more than r²SCAN's do, so it probably exaggerates differences between layers. The slab's free faces can set its gap. The melt's height is fixed by an assumed volume for each oxide, which the added thickness mostly repeats.", "note": "This is one small glass. Its step scatters from glass to glass by 0.6 to 1.2 V, depending on the layer, so only the mean of many is a prediction. A state's shares are as the DFT code divides it among the atoms, and another division would give other shares.", "zero_of_the_shifts": "The blank only adds HfO₂ to HfO₂, which should shift nothing, yet its vacuum step lies 0.26 ± 0.05 V from that of the stack with no layer, for an unknown cause. So the zero of these shifts is unsure by about that much, and those from the blank were mostly more negative than the measured ones.", "threshold_shift_of_all_cells_V": {"mean": -0.419, "standard_error": 0.08, "cells": 128, "mean_from_the_stack_with_no_layer": -0.154}, "r2SCAN": {"vacuum_step_hafnia_less_silica_eV": -1.165, "slab_gap_eV": 3.001, "highest_filled_state_shares": {"O": 0.94, "Si": 0.0, "Hf": 0.03, "Mo": 0.0, "Y": 0.03}, "lowest_empty_state_shares": {"O": 0.38, "Si": 0.0, "Hf": 0.02, "Mo": 0.57, "Y": 0.03}, "threshold_shift_V": 0.417, "largest_force_left_eV_per_angstrom": 0.063, "dopants": {"Mo": {"effective_coordination_number": 3.97, "oxygen_bond_angstrom": 1.779, "share_of_its_oxygens_on_Si": 0.0, "share_of_its_oxygens_on_Hf": 0.25}, "Y": {"effective_coordination_number": 4.69, "oxygen_bond_angstrom": 2.221, "share_of_its_oxygens_on_Si": 0.25, "share_of_its_oxygens_on_Hf": 0.35}}, "Si_O_Si_bridges": 46, "oxygens_on_one_Si": 4, "O_O_bonds": 0}, "structure_from_the_learned_potentials": {"cell_angstrom": [10.5, 10.5, 29.0], "elements": "O Si Si O Si Si O O O O O O O O Si Si O Si O O Si O Si O O O O O O O O O Si Si Si Si O Si O O O O O O O O O Si Si Si O O Si O Si Si Si O O Si O Si O O O O O O O O Si O O O O Hf O Hf Hf O O Hf O O Hf O O O O O O O O O Hf O O O O Hf Hf O Hf Hf Hf O O Hf O Hf O O Hf Hf Hf O Hf O Hf Hf O Hf O O O O O O O O O O O O Hf O O Hf O O Hf Hf O O Mo O O O O O Y O O O O O O O O O O Y Y Y Y Mo Y", "tags": "00111101010010011110101010000111100000111001111110000100010111100000100121211221211121122222111212121221122221222221121211111112212111122221121211111111111111111111111", "positions_angstrom": [[3.792, 8.636, 7.389], [7.759, 6.128, 5.656], [9.588, 1.191, 9.186], [5.639, 9.202, 11.931], [10.417, 8.789, 8.635], [2.227, 9.271, 10.684], [2.529, 9.743, 5.46], [4.361, 5.118, 9.606], [0.84, 8.974, 7.263], [9.608, 7.37, 8.71], [9.82, 1.981, 7.792], [0.315, 0.647, 5.772], [1.006, 8.667, 9.83], [5.934, 2.507, 5.366], [5.158, 8.145, 8.13], [6.047, 0.266, 11.544], [6.811, 4.488, 11.148], [3.186, 1.062, 8.887], [4.841, 1.255, 11.888], [5.305, 6.587, 7.748], [0.061, 0.173, 11.736], [7.894, 6.068, 7.267], [5.165, 4.943, 10.998], [7.062, 10.428, 5.32], [8.578, 2.255, 10.026], [6.581, 5.103, 5.208], [7.075, 1.338, 7.518], [5.059, 8.904, 5.083], [7.426, 7.683, 5.247], [5.281, 8.219, 9.697], [3.199, 8.094, 11.248], [6.348, 0.438, 9.946], [7.675, 3.627, 9.944], [0.003, 4.905, 5.795], [1.467, 10.311, 6.545], [2.9, 5.617, 5.589], [6.392, 8.9, 7.388], [5.436, 4.038, 5.673], [4.331, 3.835, 11.784], [5.256, 6.454, 11.689], [9.561, 9.428, 11.843], [0.161, 3.307, 5.642], [8.515, 2.015, 5.469], [6.319, 3.03, 9.289], [1.598, 10.084, 11.955], [1.657, 10.305, 15.495], [3.065, 2.155, 10.135], [8.482, 1.398, 13.377], [6.082, 1.512, 8.754], [7.073, 1.446, 5.9], [10.377, 5.223, 7.394], [4.625, 1.343, 8.097], [3.629, 8.592, 5.753], [8.633, 4.817, 9.381], [6.535, 8.962, 5.749], [9.963, 1.967, 6.172], [4.356, 5.309, 8.013], [0.252, 0.978, 10.293], [9.2, 5.596, 5.074], [3.621, 2.341, 11.732], [3.176, 10.166, 9.721], [4.812, 7.978, 11.213], [9.389, 10.087, 8.746], [1.372, 5.433, 5.121], [4.016, 4.548, 5.002], [2.956, 5.472, 7.215], [5.168, 4.098, 7.289], [2.117, 0.875, 7.619], [10.006, 1.323, 12.748], [3.246, 7.139, 5.182], [9.157, 5.873, 8.247], [7.364, 0.562, 12.44], [4.314, 7.404, 23.998], [6.1, 1.523, 18.368], [0.817, 10.219, 23.953], [6.081, 0.1, 19.905], [4.358, 9.105, 20.303], [0.816, 3.599, 22.463], [4.317, 8.85, 22.476], [2.709, 1.283, 18.172], [6.068, 5.014, 21.981], [2.521, 5.041, 19.924], [0.961, 6.338, 19.828], [6.106, 6.772, 18.393], [4.316, 3.598, 22.465], [9.356, 1.346, 18.122], [2.702, 2.206, 13.03], [6.068, 10.264, 21.991], [0.816, 4.964, 23.938], [7.814, 10.218, 23.952], [7.818, 4.965, 23.938], [2.566, 5.013, 21.982], [7.802, 6.349, 20.129], [7.912, 9.167, 20.272], [2.559, 10.462, 19.815], [7.814, 2.16, 23.994], [10.114, 8.523, 14.915], [7.814, 7.405, 23.996], [4.183, 8.501, 16.486], [6.065, 6.26, 23.568], [0.812, 2.582, 18.335], [4.314, 2.158, 23.996], [0.816, 8.852, 22.478], [9.59, 0.029, 19.854], [7.812, 2.612, 18.721], [2.567, 2.484, 22.181], [9.566, 7.738, 22.186], [7.816, 8.852, 22.477], [9.565, 10.264, 21.996], [6.038, 5.32, 19.824], [6.065, 7.737, 22.185], [2.565, 10.265, 21.994], [9.565, 6.259, 23.568], [9.564, 1.017, 23.577], [2.566, 6.26, 23.568], [0.793, 2.162, 16.39], [9.556, 5.244, 19.842], [0.816, 2.161, 23.993], [7.758, 7.906, 18.588], [6.065, 1.013, 23.575], [6.081, 9.287, 18.403], [0.734, 7.874, 18.549], [4.572, 0.376, 14.902], [4.289, 1.121, 20.113], [0.77, 3.846, 20.336], [7.77, 3.868, 20.304], [3.652, 8.349, 13.845], [9.565, 2.485, 22.182], [4.32, 10.216, 23.95], [4.051, 6.36, 19.684], [4.317, 4.964, 23.938], [9.46, 6.671, 18.327], [9.819, 9.32, 18.189], [0.759, 9.14, 20.355], [4.477, 8.023, 18.521], [9.567, 5.013, 21.98], [6.064, 2.485, 22.182], [7.815, 3.6, 22.464], [2.566, 7.739, 22.186], [4.34, 3.84, 20.287], [4.287, 2.545, 18.588], [2.566, 1.015, 23.576], [7.864, 1.207, 20.179], [0.816, 7.405, 23.997], [4.807, 9.133, 14.928], [5.159, 4.597, 14.377], [8.562, 0.417, 14.673], [9.546, 3.875, 18.342], [2.535, 8.87, 18.48], [7.958, 8.048, 16.641], [2.68, 1.695, 15.189], [4.409, 2.949, 16.449], [0.819, 1.147, 19.846], [2.498, 3.843, 18.335], [6.079, 4.022, 18.236], [6.408, 8.614, 14.499], [8.516, 6.506, 13.858], [8.063, 2.913, 13.557], [1.041, 7.104, 16.72], [4.393, 5.831, 16.687], [7.194, 4.898, 15.924], [8.457, 8.743, 13.563], [7.247, 4.843, 13.597], [1.734, 8.29, 15.064], [10.076, 0.169, 16.213], [5.374, 4.546, 16.136], [9.261, 6.639, 15.991]]}, "structure_after_r2SCAN": {"cell_angstrom": [10.5, 10.5, 29.0], "elements": "O Si Si O Si Si O O O O O O O O Si Si O Si O O Si O Si O O O O O O O O O Si Si Si Si O Si O O O O O O O O O Si Si Si O O Si O Si Si Si O O Si O Si O O O O O O O O Si O O O O Hf O Hf Hf O O Hf O O Hf O O O O O O O O O Hf O O O O Hf Hf O Hf Hf Hf O O Hf O Hf O O Hf Hf Hf O Hf O Hf Hf O Hf O O O O O O O O O O O O Hf O O Hf O O Hf Hf O O Mo O O O O O Y O O O O O O O O O O Y Y Y Y Mo Y", "tags": "00111101010010011110101010000111100000111001111110000100010111100000100121211221211121122222111212121221122221222221121211111112212111122221121211111111111111111111111", "positions_angstrom": [[3.792, 8.636, 7.389], [7.759, 6.128, 5.656], [9.585, 1.194, 9.185], [5.599, 9.265, 11.901], [10.41, 8.791, 8.628], [2.233, 9.272, 10.652], [2.529, 9.743, 5.46], [4.359, 5.133, 9.603], [0.84, 8.974, 7.263], [9.606, 7.369, 8.711], [9.82, 1.981, 7.792], [0.315, 0.647, 5.772], [1.005, 8.67, 9.812], [5.934, 2.507, 5.366], [5.158, 8.145, 8.13], [6.068, 0.301, 11.501], [6.802, 4.509, 11.13], [3.186, 1.072, 8.876], [4.886, 1.33, 11.795], [5.305, 6.587, 7.748], [0.085, 0.182, 11.705], [7.894, 6.068, 7.267], [5.155, 4.976, 11.003], [7.062, 10.428, 5.32], [8.581, 2.261, 10.022], [6.581, 5.103, 5.208], [7.075, 1.338, 7.518], [5.059, 8.904, 5.083], [7.426, 7.683, 5.247], [5.311, 8.234, 9.69], [3.193, 8.072, 11.169], [6.386, 0.422, 9.907], [7.669, 3.63, 9.942], [0.003, 4.905, 5.795], [1.467, 10.311, 6.545], [2.9, 5.617, 5.589], [6.392, 8.9, 7.388], [5.436, 4.038, 5.673], [4.3, 3.875, 11.766], [5.263, 6.49, 11.673], [9.568, 9.457, 11.788], [0.161, 3.307, 5.642], [8.515, 2.015, 5.469], [6.316, 3.027, 9.291], [1.618, 10.086, 11.925], [1.801, 10.36, 15.404], [3.052, 2.182, 10.099], [8.501, 1.405, 13.329], [6.082, 1.511, 8.748], [7.073, 1.446, 5.9], [10.377, 5.223, 7.394], [4.625, 1.343, 8.097], [3.629, 8.592, 5.753], [8.626, 4.818, 9.376], [6.535, 8.962, 5.749], [9.963, 1.967, 6.172], [4.356, 5.309, 8.013], [0.27, 0.993, 10.268], [9.2, 5.596, 5.074], [3.628, 2.371, 11.68], [3.188, 10.178, 9.707], [4.81, 8.007, 11.197], [9.387, 10.091, 8.742], [1.372, 5.433, 5.121], [4.016, 4.548, 5.002], [2.956, 5.472, 7.215], [5.168, 4.098, 7.289], [2.117, 0.875, 7.619], [10.044, 1.32, 12.736], [3.246, 7.139, 5.182], [9.157, 5.873, 8.247], [7.384, 0.594, 12.387], [4.432, 7.502, 23.774], [6.222, 1.606, 18.152], [0.934, 10.317, 23.73], [6.209, 0.178, 19.675], [4.496, 9.199, 20.073], [0.934, 3.697, 22.24], [4.434, 8.948, 22.252], [2.86, 1.358, 17.928], [6.186, 5.112, 21.758], [2.646, 5.137, 19.71], [1.087, 6.43, 19.649], [6.226, 6.862, 18.191], [4.433, 3.696, 22.242], [9.478, 1.446, 17.926], [2.713, 2.202, 12.97], [6.186, 10.362, 21.768], [0.933, 5.062, 23.715], [7.932, 10.316, 23.729], [7.936, 5.063, 23.715], [2.684, 5.11, 21.759], [7.918, 6.448, 19.911], [8.027, 9.27, 20.041], [2.693, 10.555, 19.588], [7.931, 2.258, 23.77], [10.276, 8.605, 14.821], [7.931, 7.503, 23.773], [4.262, 8.598, 16.279], [6.183, 6.358, 23.345], [0.918, 2.693, 18.141], [4.432, 2.256, 23.773], [0.934, 8.95, 22.255], [9.701, 0.128, 19.641], [7.925, 2.703, 18.498], [2.684, 2.582, 21.957], [9.684, 7.836, 21.963], [7.934, 8.949, 22.254], [9.682, 10.362, 21.773], [6.15, 5.421, 19.617], [6.183, 7.835, 21.962], [2.683, 10.363, 21.77], [9.683, 6.357, 23.345], [9.682, 1.115, 23.354], [2.683, 6.358, 23.345], [0.903, 2.263, 16.2], [9.671, 5.333, 19.635], [0.934, 2.258, 23.769], [7.876, 7.989, 18.351], [6.183, 1.111, 23.352], [6.205, 9.374, 18.157], [0.856, 7.969, 18.389], [4.755, 0.439, 14.69], [4.413, 1.215, 19.906], [0.881, 3.933, 20.106], [7.894, 3.966, 20.074], [3.725, 8.416, 13.669], [9.683, 2.583, 21.959], [4.438, 10.314, 23.726], [4.164, 6.454, 19.47], [4.435, 5.062, 23.715], [9.601, 6.775, 18.16], [9.931, 9.405, 17.982], [0.872, 9.243, 20.141], [4.602, 8.105, 18.3], [9.684, 5.11, 21.757], [6.182, 2.583, 21.958], [7.932, 3.698, 22.24], [2.684, 7.836, 21.962], [4.449, 3.936, 20.079], [4.414, 2.63, 18.4], [2.683, 1.113, 23.352], [7.98, 1.312, 19.963], [0.934, 7.503, 23.774], [4.916, 9.191, 14.72], [5.284, 4.743, 14.203], [8.57, 0.444, 14.635], [9.666, 3.991, 18.104], [2.658, 8.956, 18.284], [8.108, 8.032, 16.402], [2.814, 1.735, 15.125], [4.535, 3.036, 16.261], [0.952, 1.235, 19.609], [2.618, 3.926, 18.128], [6.167, 4.11, 18.048], [6.479, 8.536, 14.342], [8.723, 6.517, 13.763], [8.116, 2.934, 13.478], [1.206, 7.145, 16.587], [4.498, 5.904, 16.548], [7.308, 4.908, 15.786], [8.563, 8.733, 13.561], [7.401, 4.901, 13.501], [1.884, 8.352, 14.944], [10.212, 0.244, 16.052], [5.479, 4.629, 15.96], [9.499, 6.636, 15.86]]}, "run_times": ["melt and quench of 2 cells with the learned potential PET-MAD, 64 runs (167 atoms): 3,238 to 5,527 s each on 4 vCPUs (AMD EPYC, Intel Xeon).", "r²SCAN relaxation, 128 runs (167 atoms): 131 to 953 s each on 16 vCPUs (AMD EPYC, Intel Xeon).", "HSE06 single point, 4 runs (167 atoms): 482 to 805 s each on 16 vCPUs (AMD EPYC, Intel Xeon)."]}